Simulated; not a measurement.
{"formula": "BN", "space_group": "P6_3/mmc", "property": "a dopant's or impurity's charge states, levels and formation energy", "of": {"defect": "interstitial H"}, "series": ["Guests between the atoms in BN (P6_3/mmc)", "H between the atoms in different crystals"], "results": {"r²SCAN+rVV10": {"method": {"name": "r²SCAN+rVV10 supercell at one k-point, searched from several starting structures in PBEsol, corrected for its size, and set against HSE06's band edges, with the energies of the states that are stable or nearly so from a larger supercell of 200 atoms", "program": "VASP 6.6.1 for the supercells and the alignment of the band edges, and our DFT code for the host's permittivities, gap in HSE06 and competing phases, with our own scripts for the search, the relaxations and the size correction", "known_error": "As it's run here, 10 levels of interstitial hydrogen were 0.07 eV from measured ones on average, or 25% of their mean depth, and mostly too deep. The tests of the method as it's run here weren't blind: the calculation, and our rules for which values count, were refined after results on those cases had been seen, though nothing was fitted to them. With earlier builds and no larger supercell, a blind test passed our mark on hydrogen in eight semiconductors, whose depths were 0.07 eV from measured ones on average (17% of the mean depth). In wide gaps hydrogen came out deep where a shallow state is also seen. Formation energies were checked only for 8 interstitial 3d metals in Si, and were 0.43 eV (16%) from measured ones on average, and mostly too low.", "formation_energies": "They are VASP's, all lowered by 0.01 eV, which is our DFT code's difference from it on single points at a charge of +1, each with its own elements. That is because VASP's PAW files here are lighter."}, "values": {"host_band_gap_in_HSE06_eV": 5.51, "stable_charges": [1, -1], "transition_levels": [{"charges": "+1/-1", "above_valence_band_eV": 3.02, "below_conduction_band_eV": 2.49}], "formation_energy_with_fermi_level_at_valence_band_top_eV": {"+1": -0.18, "0": 3.27, "-1": 5.87}, "formation_energy_with_fermi_level_in_mid_gap_eV": 2.58, "growth_for_these_energies": {"favours_the_defect": "most", "chemical_potentials_from_elements_at_0_K_eV": {"H": -0.71}, "in_equilibrium_with": ["H₂ gas at 1000 K and 1 bar"]}, "capture_of_a_carrier": {"charge_before": 0, "captures": "electron", "zero_phonon_line_eV": 2.92, "relaxation_energy_eV": 1.0, "mean_phonon_energy_meV": 141, "huang_rhys_factor": 7.1, "classical_barrier_to_nonradiative_capture_eV": 0.93, "emission_peak_if_radiative_eV": 1.92, "emission_width_at_300_K_eV": 0.89}}, "bader_charges": {"method": "Bader's partition of r²SCAN+rVV10's density in our DFT code, on VASP's structures and spins, in units of e. They are usually much smaller than formal charges.", "by_the_cell's_charge": {"+1": {"guest": 0.43, "nearest_neighbours": [{"element": "N", "count": 1, "mean_charge": -2.02, "in_the_perfect_crystal": -2.31}]}, "−1": {"guest": -0.67, "nearest_neighbours": [{"element": "B", "count": 1, "mean_charge": 2.21, "in_the_perfect_crystal": 2.31}]}}}, "second_code": {"method": "Our DFT code repeated the stable states in r²SCAN+rVV10 as single points on VASP's structures and spins, with its own PAW files and its own energies of the elements. It then searched each for a lower electronic state, with the spin free and the atoms held. The structures, the band edges, any change in a larger supercell and any hydrogen-like estimate are taken from the first calculation, so those aren't checked.", "levels_above_valence_band": {"(+1/−1)": {"VASP_eV": 3.02, "dft_eV": 3.03, "difference_as_percent_of_the_gap": 0.1}}, "formation_energy_from_the_elements_in_mid_gap": {"VASP_eV": 1.87, "dft_eV": 1.86, "difference_as_percent": -0.4}, "search_by_charge": {"+1": "It found no state more than 0.05 eV lower.", "−1": "It found no state more than 0.05 eV lower."}}, "g0w0": {"method": "Our DFT code ran G₀W₀ from r²SCAN, without spin–orbit coupling, on the host's own cell, with a k-mesh of 6×6×2, and on the defect's closed shells, with the supercell's 96 sites and one k-point. A closed shell's quasiparticle gives the level with the atoms held, and our own code corrects that for the cell's size, taking its charge as a point. VASP's energy of the relaxation that follows is added where an electron leaves, and subtracted where one arrives. A level that takes several electrons at once is the mean of its steps. These levels weren't converged in the cell's size or checked against measurements, and a d or f level can depend strongly on the functional from which G₀W₀ starts.", "host's_gap_eV": 6.34, "levels": {"(+1/−1)": {"r²SCAN+rVV10's_level_as_percent_of_HSE06's_gap": 55, "G₀W₀'s_level_above_its_valence_band_eV": 3.38, "as_percent_of_its_gap": 53, "steps": [{"from_charge": 1, "to_charge": 0, "G₀W₀'s_level_with_the_atoms_held_eV": 5.26, "r²SCAN+rVV10's_relaxation_energy_eV": 1.26, "change_in_a_larger_supercell_eV": -0.01}, {"from_charge": -1, "to_charge": 0, "G₀W₀'s_level_with_the_atoms_held_eV": 2.09, "r²SCAN+rVV10's_relaxation_energy_eV": 0.67, "change_in_a_larger_supercell_eV": 0.01}]}}}}, "HSE06": {"method": {"name": "HSE06 supercell at one k-point, with the atoms relaxed from where r²SCAN+rVV10 left them after a search in PBEsol, and corrected for its size, with r²SCAN+rVV10's changes of energy in a larger supercell of 200 atoms", "program": "Our DFT code, after the semilocal runs in VASP 6.6.1, with our own scripts for the search, the relaxations and the size correction", "known_error": "As it's run here, 10 levels of interstitial hydrogen were 0.06 eV from measured ones on average, or 23% of their mean depth. The tests of the method as it's run here weren't blind: the calculation, and our rules for which values count, were refined after results on those cases had been seen, though nothing was fitted to them. With an earlier build of VASP, no larger supercell and the atoms held, a blind test passed our mark on hydrogen in eight semiconductors, whose depths were 0.09 eV from measured ones on average (20% of the mean depth). In wide gaps hydrogen came out deep where a shallow state is also seen."}, "values": {"host_band_gap_eV": 5.51, "stable_charges": [1, -1], "transition_levels": [{"charges": "+1/-1", "above_valence_band_eV": 3.08, "below_conduction_band_eV": 2.44}]}}, "DD-RSH-CAM": {"method": {"name": "DD-RSH-CAM supercell at one k-point, with the atoms relaxed from where r²SCAN+rVV10 left them after a search in PBEsol, and corrected for its size, with r²SCAN+rVV10's changes of energy in a larger supercell of 200 atoms", "program": "Our DFT code, after the semilocal runs in VASP 6.6.1, with our own scripts for the search, the relaxations and the size correction", "known_error": "As it's run here, 10 levels of interstitial hydrogen were 0.18 eV from measured ones on average, or 67% of their mean depth, and mostly too deep. We count that as a miss. The tests of the method as it's run here weren't blind: the calculation, and our rules for which values count, were refined after results on those cases had been seen, though nothing was fitted to them. With an earlier build of VASP, no larger supercell and the atoms held, a blind test passed our mark on hydrogen in eight semiconductors, whose depths were 0.13 eV from measured ones on average (29% of the mean depth). In wide gaps hydrogen came out deep where a shallow state is also seen."}, "values": {"host_band_gap_eV": 6.73, "stable_charges": [1, -1], "transition_levels": [{"charges": "+1/-1", "above_valence_band_eV": 3.83, "below_conduction_band_eV": 2.9}]}}}, "agreement": "The functionals r²SCAN+rVV10, HSE06 and DD-RSH-CAM agree that this defect can turn positive (a donor level) or negative (an acceptor level), and that it is stable at a charge of +1 and −1. A level counts here however deep it is, and needn't dope the crystal. The one level that can be compared is (+1/−1): r²SCAN+rVV10, HSE06 and DD-RSH-CAM put it 55%, 56% and 57% of the way up their gaps, and differ by 2% of the gap. These results aren't independent: the hybrids start from r²SCAN+rVV10's structures and spins, or from each other's, and try no other charge, and r²SCAN+rVV10 takes HSE06's band edges.", "formation_energy_from_the_elements_in_mid_gap": {"about": "The guest comes from its element at 0 K, and any atom that it replaces returns to its own, so no compound limits their chemical potentials. The Fermi level is in the middle of HSE06's gap, and each method has its own lowest charge there. The elements have r²SCAN's structures and magnetic orders in each method, but for weak moments and moves worth under 0.05 eV, and any change that r²SCAN found in a larger supercell is added in each. Unless it's noted otherwise, the r²SCAN and rev-vdW-DF2 values are VASP's, shifted by our DFT code's difference from it on single points in r²SCAN. The HSE06 value comes from the same code and supercells as its levels, with no dispersion forces. The rev-vdW-DF2 value comes from single points in VASP on r²SCAN's structures and spins, at each charge within 0.5 eV of the lowest in r²SCAN. HSE06's and rev-vdW-DF2's formation energies haven't been checked against measurements.", "r²SCAN+rVV10": {"program": "VASP, shifted towards our DFT code", "charge": 1, "energy_eV": 1.86}, "HSE06": {"program": "our DFT code", "charge": 1, "energy_eV": 1.87, "by_charge_with_fermi_level_at_valence_band_top_eV": {"+1": -0.89, "−1": 5.27}}, "rev-vdW-DF2": {"program": "VASP, shifted towards our DFT code", "charge": 1, "energy_eV": 1.94}, "agreement": {"on_the_sign": "they agree", "spread_eV": 0.08, "spread_as_percent_of_the_mean_size": 4}}, "explaining_quantities": {"about": "These are for the first supercell, and the charges that came out stable, except those whose energy is only an estimate. Each functional relaxes from the last one's structure, and stops once it's predicted to gain under 8 meV more (16 in r²SCAN, after its first step), so distances may be a few hundredths of an Å off its own minimum, or still the last one's. One k-point can split bonds that should be equal, by as much as 6% for a soft centre in a narrow gap, and so a splitting of that size doesn't show a real distortion. A guest's move off its site may be false too. Orbitals are Kohn–Sham ones at the supercell's one k-point, which misses the band edges, and count from that functional's own valence-band top with no correction for the cell's charge, so they aren't transition levels. The nearest atoms needn't all be bonded.", "host_band_edges_on_r²SCAN+rVV10's_structure_with_the_mean_potentials_aligned": {"r²SCAN+rVV10": {"valence_band_top_eV": 0.0, "conduction_band_bottom_eV": 4.76}, "HSE06": {"valence_band_top_eV": -0.55, "conduction_band_bottom_eV": 4.96}}, "host_static_permittivity_in_r²SCAN_principal_values": [3.2, 6.3, 6.3], "r²SCAN+rVV10": {"moments_and_shares": "within VASP's atomic spheres", "by_charge": {"+1": {"no_atom_moved_in_this_functional": true, "nearest_atoms_Å": {"N": [1.06], "B": [1.99, 1.99, 2.0]}, "largest_move_of_a_host_atom_Å": 0.27, "the_cell's_moment_μB": 0, "highest_filled_orbital": {"eV": -0.13, "percent_on_the_guest": 0}, "lowest_empty_orbital": {"eV": 4.34, "percent_on_the_guest": 10}}, "-1": {"no_atom_moved_in_this_functional": true, "nearest_atoms_Å": {"B": [1.22], "N": [2.19, 2.2, 2.2]}, "largest_move_of_a_host_atom_Å": 0.39, "the_cell's_moment_μB": 0, "highest_filled_orbital": {"eV": 1.53, "percent_on_the_guest": 24}, "lowest_empty_orbital": {"eV": 5.15, "percent_on_the_guest": 0}}}}, "HSE06": {"moments_and_shares": "Hirshfeld's and Voronoi's, in our DFT code", "by_charge": {"+1": {"nearest_atoms_Å": {"N": [1.05], "B": [1.98, 1.98, 1.99]}, "largest_move_of_a_host_atom_Å": 0.25, "the_cell's_moment_μB": 0, "highest_filled_orbital": {"eV": -0.13, "percent_on_the_guest": 0}, "lowest_empty_orbital": {"eV": 5.19, "percent_on_the_guest": 8}}, "-1": {"nearest_atoms_Å": {"B": [1.21], "N": [2.18, 2.18, 2.19]}, "largest_move_of_a_host_atom_Å": 0.38, "the_cell's_moment_μB": 0, "highest_filled_orbital": {"eV": 1.54, "percent_on_the_guest": 27}, "lowest_empty_orbital": {"eV": 5.91, "percent_on_the_guest": 1}}}}, "DD-RSH-CAM": {"moments_and_shares": "Hirshfeld's and Voronoi's, in our DFT code", "by_charge": {"+1": {"nearest_atoms_Å": {"N": [1.03], "B": [1.96, 1.97, 1.97]}, "largest_move_of_a_host_atom_Å": 0.23, "the_cell's_moment_μB": 0, "highest_filled_orbital": {"eV": -0.13, "percent_on_the_guest": 0}, "lowest_empty_orbital": {"eV": 6.46, "percent_on_the_guest": 7}}, "-1": {"nearest_atoms_Å": {"B": [1.2], "N": [2.15, 2.18, 2.18]}, "largest_move_of_a_host_atom_Å": 0.34, "the_cell's_moment_μB": 0, "highest_filled_orbital": {"eV": 1.59, "percent_on_the_guest": 27}, "lowest_empty_orbital": {"eV": 7.14, "percent_on_the_guest": 1}}}}}, "structure": {"host": {"relaxed_in": "r²SCAN+rVV10", "relaxed_by": "our DFT code", "cell": {"a": 2.501, "c": 6.529}, "sites": [["B", "2c", "1/3", "2/3", 0.25], ["N", "2d", "1/3", "2/3", 0.75]], "starting_structure": "a measured one from the Crystallography Open Database"}, "defect_in_r²SCAN+rVV10": {"supercell_vectors_Å": [[3.751, -6.497, 6.529], [-7.502, 0.0, 6.529], [-5.001, -8.662, 0.0]], "the_16_nearest_atoms_from_the_guest_by_charge_Å": {"+1": [["N", -0.01, -0.02, -1.06], ["B", -0.01, 1.49, -1.32], ["B", 1.29, -0.77, -1.3], ["B", -1.31, -0.77, -1.31], ["B", -0.01, -0.02, 2.04], ["N", -0.01, 1.42, 1.97], ["N", 1.24, -0.74, 1.98], ["N", -1.26, -0.74, 1.99], ["N", 1.24, 2.15, -1.36], ["N", 2.49, -0.02, -1.34], ["N", -1.26, 2.15, -1.35], ["N", 1.24, -2.19, -1.34], ["N", -2.51, -0.02, -1.35], ["N", -1.26, -2.18, -1.35], ["B", 1.25, 2.15, 1.96], ["B", 2.5, -0.02, 1.96]], "-1": [["B", -0.04, -0.01, 1.22], ["N", -0.05, -0.01, -2.19], ["N", 1.23, -0.74, 1.66], ["N", -0.05, 1.46, 1.64], ["N", -1.32, -0.74, 1.61], ["B", 1.19, -0.73, -2.0], ["B", -0.05, 1.43, -2.0], ["B", -1.29, -0.73, -2.01], ["B", 2.44, -0.02, 1.61], ["B", 1.18, 2.16, 1.6], ["B", 1.21, -2.16, 1.59], ["B", -1.28, 2.16, 1.58], ["B", -1.3, -2.16, 1.58], ["B", -2.54, -0.02, 1.56], ["N", 2.45, -0.01, -1.91], ["N", 1.2, 2.16, -1.91]]}}}, "notes": {"on all the methods": ["Charges from +1 to −1 were calculated, in a supercell of 96 atoms whose images lie 9.9 Å apart. There, at one mean-value k-point, away from Γ, VASP relaxed 39 defect structures with PBEsol, and then, with r²SCAN+rVV10, the best at each charge that the defect held. A relaxation stops, often at its first step in the second functional, once it is predicted to gain under 4 meV more in the first or 8 meV in the second (16 after its first step), and that gain is counted. One that runs out of steps may have up to 50 meV left. The size correction (after Kumagai and Oba) uses a static permittivity of 3.2 to 6.3 by axis. Of the structures in PBEsol, 28 began from random places, at charges of +1, 0 and −1. Where PBEsol left other forms near the best there, the lowest few were relaxed in r²SCAN+rVV10 too. Last, four in PBEsol began from the best structure of a nearby charge. That stage found no clearly lower state that is counted.", "Each layer's mean position in its plane was held, since in a supercell one defect can make whole layers slide, as it couldn't in a large crystal.", "Only the nearest neighbours are listed, so longer bonds may be left out.", "Every value leaves out spin–orbit coupling, which in r²SCAN+rVV10 hardly changes the host's gap.", "The host was relaxed with its symmetry kept. On a coarser k-mesh that both codes took, VASP's gap with the supercell's PAW files differs from our DFT code's in HSE06 by −0.008 eV (−0.1%), and in DD-RSH-CAM by −0.008 eV (−0.1%).", "DD-RSH-CAM's share of exact exchange comes from the electronic permittivity in r²SCAN, and wasn't made self-consistent. Fitted to the screening in the random-phase approximation on r²SCAN's bands, its inverse range is 1.42 Å⁻¹.", "The search can still miss a lower structure. In 91 settled defects of a random sample, twelve further random starting structures at each charge that they held lowered the least energy at some Fermi level by over 0.1 eV in 11, in r²SCAN's first supercell. The median of those falls was 0.4 eV (17% of the gap), and the largest 1.9 eV. Counting unstable charges too, 27 of 424 states fell by over 0.1 eV. This record's values include no such further random structures.", "To scale any error here, 0.1 eV is 1.8% of this crystal's gap in HSE06. The tests and other runs of ours that the methods' notes cite mostly used earlier builds of the programs."], "on r²SCAN+rVV10": ["Aligned by the mean electrostatic potential, HSE06's valence-band top lies 0.55 eV below r²SCAN+rVV10's, and its conduction-band bottom 0.21 eV above r²SCAN+rVV10's, whose gap is 4.76 eV with the supercell's settings. Unless it is said below, a deep level stays put while those edges move, so its depth changes by that edge's shift.", "With r²SCAN+rVV10, VASP also relaxed the states that are stable or nearly so in a larger supercell, of 200 atoms whose images lie 12.5 Å apart, and corrected them likewise. That changed their energies by 0.00 eV at +1, −0.01 eV at 0 and 0.00 eV at −1. The results include those changes, while the structures and the relaxation that follows a capture are the first cell's. Any other charge takes the change of the nearest one that was repeated. Counting from the valence-band top, the first cell alone gave (+1/−1) at 3.02 eV.", "The level (+1/−1) takes more than one electron at once (negative U), and there the charge 0 lies 0.43 eV higher.", "At a charge of +1, it has 1 N at 1.06 Å. At a charge of −1, it has 1 B at 1.22 Å.", "At a charge of 0 the defect can capture an electron from the conduction-band bottom, which frees 2.92 eV. The atoms then move, by 1.5 amu^½ Å in mass-weighted distance, and give 1.00 eV to phonons, so the emission peaks at 1.92 eV. Of that relaxation, 0.13 eV is the correction for the cell's size, mostly for the ions' polarisation beyond it. The motion and its forces are only those within the cell. By the forces that set off that motion, the phonons' mean energy is 141 meV, and so the Huang–Rhys factor is 7.1. That makes the band 0.88 eV wide at half its height in the cold, and 0.89 eV at 300 K. The two states' parabolas cross 0.93 eV up, which is the classical barrier to capture without light. Any error in HSE06's gap passes into these energies. This capture is at the level (0/−1), 2.60 eV above the valence-band top and 2.92 eV below the conduction-band bottom. That isn't among the levels above, since the state at a charge of 0 misses being stable by 0.43 eV where it comes nearest. In that state, with one unpaired electron and 35% of the atoms' spin on one H, it has 1 B at 1.35 Å. Stiff modes rule the phonons' mean energy, so the Huang–Rhys factor is a lower bound. In our tests of an earlier version of this method in GaN, emission peaks were 0.15 to 0.9 eV too low, or 4 to 26% of its gap.", "H₂ is taken as no richer than at 1000 K and 1 bar, and all else is at 0 K. With the Fermi level less than 0.18 eV above the valence-band top its energy is below zero, so it would form until it had pushed the Fermi level back.", "HSE06 often makes so wide a gap too narrow, by a few tenths of an eV or, in the widest, by over 2 eV, so levels may lie further from one edge or both than is given, and one just inside the true gap may be missed. The edges' error also passes into the formation energies of charged states, and of those with a shallow or localised carrier.", "The chemical potentials rest on energies at 0 K in r²SCAN+rVV10, by our DFT code, of the elements, the host and any competing phases, each relaxed within its symmetry and searched for lower magnetic states in small cells. Those phases were picked from lists of known and predicted crystals by earlier calculations and learned potentials' estimates, so one may have been missed. Unmeasured cells that seem to be only the host with a little of the guest weren't counted."], "on HSE06": ["Our DFT code then relaxed the perfect cell and three of the defect's structures in HSE06, on the same lattice but without dispersion forces. The perfect cell's atoms hardly moved. The valence-band top is the perfect cell's highest level, moved by HSE06's step from its k-point to the true top, and the gap of 5.5 eV is HSE06's by our DFT code.", "At each structure's end our DFT code searched for a lower electronic state, with the net spin free. The atoms were held in that search, so it can miss a state that is lower only once they have moved. For the states that count it found none more than 0.03 eV lower.", "With r²SCAN+rVV10, VASP also relaxed the states that are stable or nearly so in a larger supercell, of 200 atoms whose images lie 12.5 Å apart, and corrected them likewise. That changed their energies by 0.00 eV at +1, −0.01 eV at 0 and 0.00 eV at −1. HSE06 wasn't run in that cell, and its energies at those charges are given the same changes. Any other charge takes the change of the nearest one that was repeated.", "As the Fermi level rises through the gap, the defect's charge goes from +1 to −1. (+1/−1) lies 3.08 eV above the valence-band top and 2.44 eV below the conduction-band bottom. It takes more than one electron at once (negative U), and there the charge 0 lies 0.57 eV higher.", "Counting from the valence-band top, the study from r²SCAN+rVV10's energies, in the same gap, has (+1/−1) at 3.02 eV.", "At a charge of +1, it has 1 N at 1.05 Å. At a charge of −1, it has 1 B at 1.21 Å.", "The defect's own relaxation in HSE06 gained 0.02 eV at +1, 0.01 eV at 0 and 0.01 eV at −1.", "From H₂ gas at 1000 K and 1 bar, whatever else that would form, H⁺ costs −0.18 eV with the Fermi level at the valence-band top.", "HSE06 often makes so wide a gap too narrow, by a few tenths of an eV or, in the widest, by over 2 eV, so levels may lie further from one edge or both than is given, and one just inside the true gap may be missed."], "on DD-RSH-CAM": ["Our DFT code then relaxed the perfect cell and three of the defect's structures in DD-RSH-CAM, on the same lattice but without dispersion forces. The perfect cell's atoms hardly moved. The valence-band top is the perfect cell's highest level, moved by DD-RSH-CAM's step from its k-point to the true top, and the gap of 6.7 eV is DD-RSH-CAM's by our DFT code. DD-RSH-CAM's share of exact exchange falls from 100% at short range to 26% at long range, which is the inverse of the crystal's electronic permittivity, and is half way between at 0.3 Å.", "At each structure's end our DFT code searched for a lower electronic state, with the net spin free. The atoms were held in that search, so it can miss a state that is lower only once they have moved. For the states that count it found none more than 0.03 eV lower.", "With r²SCAN+rVV10, VASP also relaxed the states that are stable or nearly so in a larger supercell, of 200 atoms whose images lie 12.5 Å apart, and corrected them likewise. That changed their energies by 0.00 eV at +1, −0.01 eV at 0 and 0.00 eV at −1. DD-RSH-CAM wasn't run in that cell, and its energies at those charges are given the same changes. Any other charge takes the change of the nearest one that was repeated.", "As the Fermi level rises through the gap, the defect's charge goes from +1 to −1. (+1/−1) lies 3.83 eV above the valence-band top and 2.90 eV below the conduction-band bottom. It takes more than one electron at once (negative U), and there the charge 0 lies 0.64 eV higher.", "Counting from the valence-band top, the study from r²SCAN+rVV10's energies, in HSE06's gap of 5.5 eV, has (+1/−1) at 3.02 eV. That puts (+1/−1) 2.49 eV below HSE06's conduction-band bottom.", "At a charge of +1, it has 1 N at 1.03 Å. At a charge of −1, it has 1 B at 1.20 Å.", "The defect's own relaxation in DD-RSH-CAM gained 0.03 eV at +1, 0.02 eV at 0 and 0.02 eV at −1.", "From H₂ gas at 1000 K and 1 bar, whatever else that would form, H⁺ costs −0.92 eV with the Fermi level at the valence-band top."]}, "run_times": ["HSE06 single point, with a search for lower states, in our DFT code (96 atoms): 127 s on 8 vCPUs (AMD EPYC).", "HSE06 relaxation, with a search for lower states, in our DFT code (96 atoms): 59 s on 8 vCPUs (AMD EPYC).", "HSE06 band edges of the host in our DFT code (4 atoms): 4 s on 16 vCPUs (AMD EPYC).", "HSE06 relaxation, with a search for lower states, in our DFT code, 2 runs (97 atoms): 14 to 25 s each on one H100.", "HSE06 relaxation, with a search for lower states, in our DFT code (97 atoms): 19 s on one H200.", "DD-RSH-CAM single point, with a search for lower states, in our DFT code (96 atoms): 214 s on 8 vCPUs (AMD EPYC).", "DD-RSH-CAM relaxation, with a search for lower states, in our DFT code (96 atoms): 92 s on 8 vCPUs (AMD EPYC).", "DD-RSH-CAM band edges of the host in our DFT code (4 atoms): 5 s on 16 vCPUs (AMD EPYC).", "DD-RSH-CAM relaxation, with a search for lower states, in our DFT code, 2 runs (97 atoms): 21 to 26 s each on one H100.", "DD-RSH-CAM relaxation, with a search for lower states, in our DFT code (97 atoms): 30 s on one H200.", "HSE06 single point of a reference in our DFT code (2 atoms): 5 s on 8 vCPUs (AMD EPYC).", "DD-RSH-CAM single point of a reference in our DFT code (2 atoms): 10 s on 8 vCPUs (AMD EPYC).", "r²SCAN+rVV10 single point, with a search for lower states, in our DFT code, 3 runs (96 to 97 atoms): 48 to 55 s each on 8 vCPUs (AMD EPYC).", "r²SCAN+rVV10 single point of a reference in our DFT code (2 atoms): 4 s on 8 vCPUs (AMD EPYC).", "G₀W₀ of the host in our DFT code (4 atoms): 4 s on 32 vCPUs (AMD EPYC).", "G₀W₀ of a doped supercell in our DFT code, 2 runs (97 atoms): 50 to 51 s each on 16 vCPUs (AMD EPYC)."]}